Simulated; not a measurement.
{"series": "P in place of Co at the grain boundaries of CoAl (CsCl type)", "what_changes": "the boundary", "about": "These values are gathered from the members' own records, and the series may have further members that aren't given here. A pair of members is compared in the methods that have both. The methods disagree on it if two put it in opposite orders, each by more than any stated margin, and it's otherwise too close to tell if one is within that margin. Signs are counted likewise. A percentage is null where the mean size is within the margin. Agreement between methods doesn't show that they're right.", "quantities": [{"quantity": "segregation energy, in eV: the guest's lowest form at the boundary less its lowest in the bulk, so negative where it's bound", "methods_and_checks": ["A guest is kept to its named sort of site, in the bulk too, though it may prefer another. In our tests on 6 cases in conducting compounds, twice the area moved the lowest segregation energy by 0.03 eV on average (3% of the mean size, and at most 0.05 eV), and the change in the work of separation by 0.02 eV on average (2% of the mean size, and at most 0.03 eV). Harder searches on other potentials found a form over 0.05 eV lower, in the bulk or at the boundary, in 1 of 20 random cases, and on the faces in 1 of 20. The wider cells were of NiAl, RuAl and TiN, the searches were in those, ZrN and TaN, and neither had a silicide or an antisite. Too few measurements could be compared to pass or fail our segregation energies in conducting compounds. Against the only one, a loosely measured free energy in NiAl, r²SCAN bound the guest too strongly, by 438% of the measured size."], "members": [{"member": "Σ3 (112)[1-10] symmetric tilt boundary"}, {"member": "Σ5 (310)[001] symmetric tilt boundary"}, {"member": "Σ9 (221)[1-10] symmetric tilt boundary"}]}, {"quantity": "change in the ideal work of separation, in eV for each guest, when the boundary is parted into two free faces, with the guest in its lowest form on or just under either face", "methods_and_checks": ["A guest is kept to its named sort of site, in the bulk too, though it may prefer another. In our tests on 6 cases in conducting compounds, twice the area moved the lowest segregation energy by 0.03 eV on average (3% of the mean size, and at most 0.05 eV), and the change in the work of separation by 0.02 eV on average (2% of the mean size, and at most 0.03 eV). Harder searches on other potentials found a form over 0.05 eV lower, in the bulk or at the boundary, in 1 of 20 random cases, and on the faces in 1 of 20. The wider cells were of NiAl, RuAl and TiN, the searches were in those, ZrN and TaN, and neither had a silicide or an antisite. Too few measurements could be compared to pass or fail our changes to cohesion in conducting compounds. r²SCAN had the right sign for 0 of 2 guests that mechanical tests find to strengthen NiAl's boundaries, or for 2 of 2 with the guest left where the cut finds it. No other compound was checked."], "members": [{"member": "Σ3 (112)[1-10] symmetric tilt boundary"}, {"member": "Σ5 (310)[001] symmetric tilt boundary"}, {"member": "Σ9 (221)[1-10] symmetric tilt boundary"}]}]}